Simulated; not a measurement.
{"formula": "C2H5Li2NO6S", "space_group": "Pna2_1", "property": "effective masses", "method": {"name": "r²SCAN+rVV10 without spin–orbit coupling or phonons, as the bare bands' conductivity masses, averaged over each edge's carriers at 300 K", "program": "The DFT code and BoltzTraP2 26.3.1"}, "notes": ["The layers lie in the bc plane.", "A carrier's mass is the harmonic mean over directions.", "The distance to the next band is the least at one k-point, among the states within 0.1 eV of the edge.", "A density-of-states mass gives the effective density of states at 300 K, and can lie under the conductivity mass where a band isn't parabolic.", "Values are capped at 50 mₑ. A heavier mass is only rough, and the interpolation's noise can make it far too light.", "Coordinates of k are in the reciprocal axes of the conventional cell.", "The remaining notes are on the crystal's structure and ground state.", "The gap in r²SCAN+rVV10 is typically 20 to 30% too narrow, by our tests."], "caution": "Some of these results are doubtful; see the notes after them.", "structure": {"cell": {"a": 16.231, "b": 4.934, "c": 7.566}, "sites": [["Li", "4a", 0.1926, 0.2234, 0], ["Li", "4a", 0.2059, 0.2243, 0.4397], ["C", "4a", 0.0519, 0.7053, 0.6987], ["C", "4a", 0.0926, 0.4315, 0.7245], ["O", "4a", 0.0771, 0.7433, 0.2413], ["O", "4a", 0.0976, 0.3379, 0.8779], ["O", "4a", 0.1186, 0.3203, 0.5859], ["O", "4a", 0.1909, 0.4238, 0.2212], ["O", "4a", 0.1935, 0.8407, 0.0544], ["O", "4a", 0.2095, 0.8473, 0.3744], ["N", "4a", 0.0113, 0.7991, 0.8624], ["H", "4a", 0.015, 0.0127, 0.3423], ["H", "4a", 0.0055, 0.6923, 0.5947], ["H", "4a", 0.0354, 0.3291, 0.4013], ["H", "4a", 0.0521, 0.8076, 0.9657], ["H", "4a", 0.0983, 0.8545, 0.6604], ["S", "4a", 0.1669, 0.7144, 0.2241]], "relaxed_in": "r²SCAN+rVV10", "starting_structure": "a measured one from the Crystallography Open Database"}, "values": {"electron_mass_mₑ": 4.8, "electron_masses_by_direction_mₑ": {"along b": 2.8, "along c": 3.8, "along a": "over 50"}, "electron_mass_within_layers_mₑ": 3.2, "electron_density_of_states_mass_mₑ": 6.3, "effective_density_of_conduction_states_at_300_K_per_cm3": 4e+20, "conduction_bottom_at": "zone-boundary point k = (0, 0.5, 0)", "distance_to_the_next_conduction_band_eV": 0.0, "hole_mass_mₑ": 18, "hole_masses_by_direction_mₑ": {"along c": 7.5, "along a": 49, "along b": "over 50"}, "hole_mass_within_layers_mₑ": 13, "hole_density_of_states_mass_mₑ": 13, "effective_density_of_valence_states_at_300_K_per_cm3": 1.2e+21, "valence_top_at": "Γ", "distance_to_the_next_valence_band_eV": 0.0}, "ground_state": {"method": "r²SCAN+rVV10", "program": "dft", "energy_above_hull_meV_per_atom": 57, "magnetic_order": "none"}, "notes_on_the_results": {"notes": ["Electrons, whose edge lies at the zone-boundary point k = (0, 0.5, 0): 2.80 mₑ along b, 3.76 along c and 740 along a, with a harmonic mean of 4.80. Within the layers the mass runs from 2.80 mₑ along b to 3.76 along c, with a harmonic mean of 3.21. Their density-of-states mass, with all bands and valleys, is 6.33 mₑ. Two bands meet at the edge, to within 5 meV.", "Holes, whose edge lies at Γ: 7.47 mₑ along c, 49.0 along a and 64 along b, with a harmonic mean of 17.7. Within the layers the mass runs from 7.47 mₑ along c to 64 along b, with a harmonic mean of 13.4, or 13.0 with the heavier counted as 50. Their density-of-states mass, with all bands and valleys, is 13.0 mₑ. At the edge's own wavevector, the next band lies 0.04 eV lower. Among the states within 0.1 eV of the edge, that vertical distance falls to zero."], "on_the_method": {"known_error": "We have no test on bands as narrow as its electrons' and holes', whose masses depend strongly on the functional, and whose real carriers often hop as small polarons."}}, "run_times": {"this_property": ["r²SCAN+rVV10 single point with band energies, 5 runs (68 atoms, 16 k-points): from 25 s (bands at 24 k-points) to 4.0 min (bands at 320 k-points) on 16 vCPUs (AMD EPYC), summing to 8.8 min.", "BoltzTraP2, band interpolation and Boltzmann transport (68 atoms, 18 bands, 153 irreducible k-points): 5 s on 4 vCPUs (AMD EPYC).", "Together these used 2.4 vCPU-hours."]}}